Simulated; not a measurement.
{"material": "amorphous Ni₄₅Hf₃₁P₂₄", "nominal_atomic_percent": {"Hf": 31.0, "Ni": 45.0, "P": 24.0}, "how_its_cells_were_made": "The learned potential PET-MAD-S 1.6 cooled 6 melts of about 100 atoms (starting temperature 2200 to 2500 K) at 24 to 27 K/ps, with its pressure corrected to DFT's, to 45% of their starting temperature, and then to 300 K in a few ps. VASP, in r²SCAN at one k-point, without spin, then relaxed each glass's atoms and volume at 0 K. So fast a quench leaves more disorder than a real glass has, and the composition may really crystallise or unmix.", "cells": 6, "density": {"method": "The volume that VASP's r²SCAN gave after the learned potential's quench.", "known_error": "Against 31 measured amorphous metals it was 3% high on average, and its root-mean-square error in a change was 9%.", "g_per_cm3": 10.4}, "resistivity": {"method": "Calculated by the Kubo–Greenwood formula, in r²SCAN without spin, by our plane-wave PAW DFT code, at 500 eV on a shifted 3×3×3 mesh. The formula's delta function is broadened to a half-width of 0.1 eV at 1/e of its height. The cells' conductivities are averaged over the axes and then over the cells. The structure is VASP's relaxed one, with no thermal motion, so the temperature enters only by the Fermi function. Spin–orbit coupling, localisation beyond the cell, and a real sample's impurities, voids and surfaces are left out.", "known_error": "It narrowly missed our bar on 93 measured amorphous metals with under 40% of Mn, Fe and Co. It was about 10% low on average, and the root-mean-square error of the logarithm was 26% (32% among films), against 53% for one constant. By a split made afterwards, the 71 that are based on transition metals give 21% against 28%, with 83% of clearly different pairs in the right order, where our bar is 85%. All ten that measure over 300 µΩ cm came out at 0.4 to 0.7 of that. Only one of the 93 held nitrogen, and none was a boride or phosphide of an early transition metal.", "numerical_tests": "In tests on other cells, a 4×4×4 mesh moved seven resistivities by −2 to +7%. In PBEsol, 200 atoms moved three glasses' by about 1%, and raised a better conductor's by 19%. Our own sum on VASP's matrix elements agreed within 3% in three cells, in r²SCAN and PBEsol.", "cautions": ["Some of these results are doubtful; see the notes after them."], "at_300_k_microohm_cm": 251.0, "its_standard_error_over_the_cells": 10.0, "by_cell_microohm_cm": {"1": 304.0, "2": 285.0, "3": 223.0, "4": 226.0, "5": 263.0, "6": 225.0}, "at_other_broadenings_microohm_cm": {"0.05 eV": 268.0, "0.2 eV": 242.0, "0.4 eV": 230.0}, "notes_on_the_results": {"cautions": ["In cells 1, 2 and 5, the program found no broadening at which the conductivity is level at 300 K.", "The ten checked alloys that were calculated at over 200 µΩ cm came out at 0.5 to 1.4 of their measured values, and mostly too low."]}}, "thermal_conductivity": {"method": "The electrons' part is from the same Kubo–Greenwood sums, in r²SCAN without spin, by our plane-wave PAW DFT code. The vibrations' part is by the harmonic theory of Allen and Feldman, in r²SCAN without spin, by our plane-wave PAW DFT code. That relaxed the atoms of cells 1 and 2 again, and found the force constants by perturbation theory, at 500 eV and Γ with the levels smeared by 0.2 eV. They were interpolated to 4×4×4 wavevectors, and the theory's delta function was given a standard deviation of 0.56 meV. The structure is frozen at every temperature. Anharmonicity and the long free paths of sound waves are left out.", "known_error": "It failed our check on 17 totals from laboratories, with a root-mean-square error of the logarithm of 44%, against 42% for a guess from one resistivity for all. Without one paper's three Fe–Sn films, whose values are indirect, those are 27 and 39%. By a split made afterwards, the seven non-magnetic ones, all bulk glasses of Zr or Pd, give 9 and 15%, but are too few to judge by. The electrons' part has the resistivity's error. In five non-magnetic glasses the vibrations' part was 0.4 to 0.8 of what the measured total leaves after the Wiedemann–Franz law. Only room temperature was compared.", "cautions": ["Some of these results are doubtful; see the notes after them."], "total_at_300_k_w_per_m_k": 3.37, "electrons_part_at_300_k_w_per_m_k": 2.94, "their_lorenz_number_v2_per_k2": 2.46e-08, "vibrations_part_at_300_k_w_per_m_k": 0.43, "total_by_temperature_w_per_m_k": {"100 K": 1.32, "150 K": 1.85, "200 K": 2.37, "250 K": 2.87, "300 K": 3.37, "400 K": 4.36, "500 K": 5.36, "600 K": 6.37}, "notes_on_the_results": {"cautions": ["In cell 1, some interpolated modes away from Γ are imaginary, and are left out."]}}, "thermopower": {"method": "The same Kubo–Greenwood sums, in r²SCAN without spin, by our plane-wave PAW DFT code.", "known_error": "It isn't converged in the mesh or the broadening, and halving or doubling that flipped its sign in about a third of 270 alloys. In three papers' nine glasses, eight of them based on Ca or Ga, its sign was right, and its root-mean-square error was 4 µV/K, against 6 for guessing zero. It didn't follow their changes with composition.", "at_300_k_microvolt_per_k": 2.5, "its_standard_error_over_the_cells": 2.0, "at_other_broadenings_microvolt_per_k": {"0.05 eV": 0.8, "0.2 eV": 1.8}}, "density_of_states": {"method": "Our sums over the same levels, in r²SCAN without spin, by our plane-wave PAW DFT code, each broadened by exp(−x²/s²) with s = 0.15 eV, and counting both spins.", "known_error": "It wasn't checked against measurements. A measured Sommerfeld coefficient is larger than the bare one, by the electrons' coupling to vibrations and spins.", "at_the_fermi_level_per_ev_and_atom": 0.5, "bare_sommerfeld_coefficient_mj_per_k2_and_mole_of_atoms": 1.2, "by_depth_below_the_fermi_level_per_ev_and_atom": {"0.5 eV": 0.64, "1 eV": 0.97, "1.5 eV": 1.43, "2 eV": 1.66, "2.5 eV": 1.69, "3 eV": 1.64, "3.5 eV": 1.16, "4 eV": 0.57, "4.5 eV": 0.46, "5 eV": 0.61, "5.5 eV": 0.48, "6 eV": 0.4, "6.5 eV": 0.37, "7 eV": 0.34, "7.5 eV": 0.26, "8 eV": 0.0}}, "thermodynamics": {"method": "Our harmonic sums over the modes of cells 1 and 2, in r²SCAN without spin, by our plane-wave PAW DFT code, at constant volume and with no part for electrons or spins.", "known_error": "They weren't checked against measurements. They leave out anharmonicity, expansion, the glass transition and the configurational entropy.", "heat_capacity_j_per_g_k": {"100 K": 0.161, "150 K": 0.207, "200 K": 0.233, "250 K": 0.247, "300 K": 0.256, "400 K": 0.266, "500 K": 0.27, "600 K": 0.273}, "vibrational_entropy_at_300_k_j_per_k_and_mole_of_atoms": 32.0, "zero_point_energy_mev_per_atom": 36.1}, "run_times": ["r²SCAN ground state and Kubo–Greenwood sums in our DFT code, 6 runs (100 atoms): 287 to 372 s each on 16 vCPUs (AMD EPYC).", "r²SCAN relaxation, perturbation theory and Allen–Feldman sums in our DFT code, 2 runs (100 atoms): 978 to 1,063 s each on 16 vCPUs (AMD EPYC)."]}